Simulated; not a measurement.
{"formula": "Ca4Cu3Zn2As5", "space_group": "P6_3/mmc", "property": "electric field gradients and quadrupole couplings", "method": {"name": "r²SCAN", "program": "dft", "known_error": "In our tests on 74 crystals, 83 quadrupole couplings of various elements lay typically 10% from the measured ones, and within 25% four times in five, though small ones can be far off."}, "notes": ["The gradients are for atoms at rest. Vzz is the tensor's principal value of largest size. A coupling is the size of eQVzz/h, for the isotope's tabulated quadrupole moment Q (Stone, IAEA, INDC(NDS)-0833, 2021). A site's number counts its element's sites in the structure's order."], "caution": "The crystal's structure or ground state is in some doubt; see the notes after the results.", "structure": {"cell": {"a": 4.156, "c": 37.765}, "sites": [["Ca", "4e", 0, 0, 0.0923], ["Ca", "4e", 0, 0, 0.1974], ["Cu", "2c", "1/3", "2/3", 0.25], ["Cu", "4f", "1/3", "2/3", 0.6442], ["Zn", "4f", "1/3", "2/3", 0.0243], ["As", "2d", "1/3", "2/3", 0.75], ["As", "4f", "1/3", "2/3", 0.1449], ["As", "4f", "1/3", "2/3", 0.5444]], "relaxed_in": "r²SCAN", "starting_structure": "a guess, made by putting other elements into another crystal's structure, and relaxing or resizing it with learned potentials"}, "values": {"sites": {"Ca1": {"Vzz_1e21_V_per_m2": -0.168, "asymmetry": 0.0, "isotope": "43Ca", "quadrupole_coupling_size_MHz": 0.166, "highest_NQR_line_MHz": 0.035}, "Ca2": {"Vzz_1e21_V_per_m2": -0.33, "asymmetry": 0.0, "isotope": "43Ca", "quadrupole_coupling_size_MHz": 0.326, "highest_NQR_line_MHz": 0.07}, "Cu1": {"Vzz_1e21_V_per_m2": 9.87, "asymmetry": 0.0, "Vzz_axis": "along c", "isotope": "63Cu", "quadrupole_coupling_size_MHz": 52.5, "highest_NQR_line_MHz": 26.3}, "Cu2": {"Vzz_1e21_V_per_m2": 9.62, "asymmetry": 0.0, "Vzz_axis": "along c", "isotope": "63Cu", "quadrupole_coupling_size_MHz": 51.2, "highest_NQR_line_MHz": 25.6}, "Zn": {"Vzz_1e21_V_per_m2": 0.93, "asymmetry": 0.0, "isotope": "67Zn", "quadrupole_coupling_size_MHz": 2.73, "highest_NQR_line_MHz": 0.819}, "As1": {"Vzz_1e21_V_per_m2": -3.19, "asymmetry": 0.0, "isotope": "75As", "quadrupole_coupling_size_MHz": 24.0, "highest_NQR_line_MHz": 12.0}, "As2": {"Vzz_1e21_V_per_m2": -3.62, "asymmetry": 0.0, "isotope": "75As", "quadrupole_coupling_size_MHz": 27.2, "highest_NQR_line_MHz": 13.6}, "As3": {"Vzz_1e21_V_per_m2": -0.78, "asymmetry": 0.0, "isotope": "75As", "quadrupole_coupling_size_MHz": 5.84, "highest_NQR_line_MHz": 2.92}}}, "ground_state": {"method": "r²SCAN", "program": "dft", "energy_above_hull_meV_per_atom": 0, "magnetic_order": "none"}, "notes_on_the_results": {"notes": ["By Löwdin's projections, Cu1's d orbitals hold 9.77 electrons, and dxy + dx²−y² − (dxz + dyz)/2 − dz² is −0.04, with z along the axis of Vzz; Cu2's d orbitals hold 9.77 electrons, and dxy + dx²−y² − (dxz + dyz)/2 − dz² is −0.04, with z along the axis of Vzz. These counts move charge from anions to cations, so they compare only between sites with like neighbours, and to about 0.03 electron. A positive imbalance makes Vzz more positive, but uneven p orbitals, which aren't counted, often outweigh it.", "The remaining notes are on the crystal's structure and ground state.", "In r²SCAN, a gap as narrow as this crystal's is often half the real one, or less."]}, "run_times": {"this_property": ["r²SCAN single point with electric field gradients (28 atoms, 81 k-points): 71 s on 4 vCPUs (Intel Xeon).", "r²SCAN single point (28 atoms, 81 k-points): 1.7 min on 4 vCPUs (Intel Xeon).", "Together these used 11 vCPU-minutes."]}}